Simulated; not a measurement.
{"formula": "MgZn3S4", "space_group": "I-42m", "property": "lattice thermal conductivity", "of": {"temperature_K": 600}, "method": {"name": "the phonons' Boltzmann equation with three-phonon, four-phonon and isotope scattering, and wave-like tunnelling between branches, on forces from r²SCAN", "program": "The DFT code, phono3py 4.13 and FourPhonon 1.3, with our own scripts for the force constants", "known_error": "In our test of r²SCAN near 300 K on 44 crystals that are bonded in three dimensions, it lay typically 13% above single crystals' measured values and 50% above polycrystals', and one in ten was off by a factor of 2."}, "notes": ["Mg and Zn are ordered here on sites with like surroundings, over which a real sample may mix them at random. The conductivity is the ordered model's. Scattering by disorder is left out, so the disordered alloy's may be several times lower, above all where it mixes unlike masses.", "The conductivity is a mean over directions, for the perfect lattice as it is at 0 K, whether or not that survives to this temperature.", "The force constants were fitted to the forces in 140 randomly displaced supercells, with Born charges found by perturbation theory with r²SCAN.", "The strongest bonds set the cubic forces' share, which says little of a loosely held atom.", "The carriers' medians are weighted by the heat that each mode carries, and that of the free path needn't be the product of the other two. These medians follow whichever modes still carry the heat, so more scattering can raise them.", "Branches are counted from the lowest at each wavevector.", "The phonons' mesh has 1,210 wavevectors, and a listed mode's share of the heat is that of all its equivalent wavevectors together. The modes nearest Γ also stand for the longer waves that the mesh misses, so their shares, and those of the lowest frequencies, depend on the mesh. The four-phonon rates are sampled at random, so the lifetime and share of a mode that is scattered mostly that way can be far off.", "Tunnelling between branches is in the conductivity, and is left out of the shares of the heat and of the medians.", "An element's sites are numbered in the order in which the structure lists them.", "Wavevectors q are in the reciprocal axes of the conventional cell.", "The remaining notes are on the crystal's structure and ground state.", "The gap in r²SCAN is typically 20 to 30% too narrow, by our tests."], "structure": {"cell": {"a": 5.459, "c": 10.907}, "sites": [["Mg", "2a", 0, 0, 0], ["Zn", "2b", 0, 0, 0.5], ["Zn", "4d", 0, 0.5, 0.25], ["S", "8i", 0.2423, 0.2423, 0.3718]], "relaxed_in": "r²SCAN", "starting_structure": "a calculated one from the Alexandria database"}, "values": {"conductivity_W_per_m_K": 8.2, "conductivity_by_axis_W_per_m_K": {"a": 8.2, "b": 8.2, "c": 8.2}, "isotopically_pure_conductivity_W_per_m_K": 8.3, "conductivity_in_100_nm_grains_W_per_m_K": 3.9, "conductivity_by_axis_within_one_100_nm_grain_W_per_m_K": {"a": 4.0, "b": 4.0, "c": 3.8}, "frequency_below_which_heat_is_carried_in_100_nm_grains_cm-1": {"50%": 59, "90%": 122}, "percent_of_heat_by_the_lowest_three_branches_in_100_nm_grains": 80, "lattice_thermal_diffusivity_mm2_per_s": 4.1, "isochoric_heat_capacity_MJ_per_m3_K": 1.98, "heat_carriers": {"median_free_path_nm": 130, "median_speed_km_per_s": 2.9, "median_lifetime_ps": 40, "percent_of_heat_capacity_that_carries_half_the_heat": 0.64}, "frequency_below_which_heat_is_carried_cm-1": {"50%": 47, "90%": 85}, "percent_of_heat_by_frequency_cm-1": {"0 to 20": 15, "20 to 40": 24, "40 to 60": 33, "60 to 80": 17, "80 to 100": 4, "100 to 120": 2, "120 to 140": 2, "over 140": 3}, "percent_of_heat_by_branch": {"1": 37, "2": 32, "3": 22, "4": 1, "5": 1, "6": 1, "7 to 24": 7}, "modes_that_carry_the_most_heat": [{"branch": 1, "at": "q = (1/11, 0, 0)", "equivalent_wavevectors": 4, "frequency_cm-1": 17, "speed_km_per_s": 3.1, "lifetime_ps": 250, "percent_of_heat": 4.5}, {"branch": 3, "at": "q = (1/11, 0, 1/5)", "equivalent_wavevectors": 8, "frequency_cm-1": 47, "speed_km_per_s": 5.5, "lifetime_ps": 42, "percent_of_heat": 4.3}, {"branch": 3, "at": "q = (1/11, 0, 0)", "equivalent_wavevectors": 4, "frequency_cm-1": 29, "speed_km_per_s": 5.2, "lifetime_ps": 78, "percent_of_heat": 3.9}, {"branch": 2, "at": "q = (1/11, 0, 0)", "equivalent_wavevectors": 4, "frequency_cm-1": 18, "speed_km_per_s": 3.3, "lifetime_ps": 190, "percent_of_heat": 3.8}, {"branch": 3, "at": "q = (1/11, 1/11, 1/5)", "equivalent_wavevectors": 8, "frequency_cm-1": 61, "speed_km_per_s": 5.7, "lifetime_ps": 26, "percent_of_heat": 2.5}, {"branch": 3, "at": "q = (1/11, 1/11, 0)", "equivalent_wavevectors": 4, "frequency_cm-1": 44, "speed_km_per_s": 5.5, "lifetime_ps": 50, "percent_of_heat": 2.5}, {"branch": 2, "at": "q = (2/11, 1/11, 2/5)", "equivalent_wavevectors": 16, "frequency_cm-1": 50, "speed_km_per_s": 3.2, "lifetime_ps": 44, "percent_of_heat": 2.2}, {"branch": 1, "at": "q = (0, 0, 1/5)", "equivalent_wavevectors": 2, "frequency_cm-1": 20, "speed_km_per_s": 3.2, "lifetime_ps": 190, "percent_of_heat": 2.1}], "heat_capacity_weighted_anharmonic_linewidth_percent_of_frequency": 3.2, "cubic_forces_at_classical_thermal_displacements_percent_of_harmonic": 30, "four_phonon_percent_of_heat_carrying_phonons_scattering": 22, "tunnelling_percent_of_conductivity": 3}, "ground_state": {"method": "r²SCAN", "program": "dft", "energy_above_hull_meV_per_atom": 17, "magnetic_order": "none"}, "notes_on_the_results": {"notes": ["The conductivity would be 29% higher without four-phonon scattering, and unchanged in the relaxation-time approximation.", "Our own correction for the longest sound waves, which phono3py's mesh samples poorly, gives 14% of the conductivity.", "The grains' walls are taken to scatter every phonon. The conductivity in grains includes 0.23 W/(m K) of tunnelling, which was calculated again with the walls' scattering added to the modes' widths. The values by axis within one grain include tunnelling.", "By the fitted force constants, the lowest optical mode at Γ is 98 cm⁻¹, moving the atoms mostly perpendicular to c, with 76% of its kinetic energy on Zn (38% on Zn2 and 37% on Zn1) and 19% on S; and the lowest mode of the waves that double the cell, at q = (1/2, 1/2, 0), is 70 cm⁻¹, moving the atoms mostly perpendicular to c, with 75% of its kinetic energy on Zn (75% on Zn2) and 25% on S. A mode can be low because its atoms are heavy, so these shares needn't show which atom is held most loosely.", "A separate calculation of its harmonic spectrum, by frozen waves, found no imaginary mode at its own wavevectors."]}, "run_times": {"this_property": ["Drawing of randomly displaced supercells: 2 s on 4 vCPUs (Intel Xeon).", "r²SCAN single point, 70 runs: from 6 s (40 atoms, 9 k-points) to 25 s (40 atoms, 24 k-points) on 16 vCPUs, summing to 13 min.", "r²SCAN single point, 74 runs: from 13 s (24 atoms, 9 k-points) to 30 s (32 atoms, 12 k-points) on 4 vCPUs (AMD EPYC), summing to 28 min.", "r²SCAN DFPT permittivity and Born charges with their ground state (8 atoms, 5×5×5 k-mesh, further k-points of its own for the field's response): 6 s on 16 vCPUs (AMD EPYC).", "phono3py and FourPhonon, phonon Boltzmann transport with three-phonon scattering and randomly sampled four-phonon processes, after a fit of force constants to given forces (8 atoms, 1,210 three-phonon q-points): 3.1 min on 16 vCPUs (Intel Xeon).", "Together these used 6.2 vCPU-hours."]}}